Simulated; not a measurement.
{"formula": "PtSe2", "space_group": "P-3m1", "property": "each d shell's own U and V, and the gap and moments with them", "method": {"name": "linear response for U and V, starting from the crystal as relaxed in r²SCAN+rVV10", "program": "dft", "settings": {"element": "Pt"}, "run_in": "PBEsol+U+V", "as_run": ["The DFT code calculated U and V by linear response in PBEsol, without spin and with no atom moved, and repeated that until they were self-consistent."], "by_quantity": ["band gap: PBEsol with its own U and V"], "in_general": "U, the repulsion within a d shell, and V, that with the ligands' p shells, come from their occupations' response to shifted levels, self-consistently in PBEsol, on the ground state's structure and magnetic order. A U belongs to its functional and orbitals, here the 2+ ions'. Gaps missed measured ones by 0.7 eV on average. A 3d oxide's valence top can be falsely O p, as in LiCoO₂. The DFT code calculates the states, their responses and each U and V. Our own scripts take means, gaps and orbitals' shares from its outputs, and the middle of any V that it gives only as a range.", "caveats": ["U and V are calculated, but the orbitals on which they act were chosen here partly for giving gaps nearer to some measured ones, perhaps including this crystal's."]}, "notes": ["The DFT code calculated U and V by linear response in PBEsol, without spin and with no atom moved, and repeated that until they were self-consistent."], "values": {"mean_U_by_linear_response_in_eV": 5.62, "mean_V_to_the_ligands_by_linear_response_in_eV": 0.51, "band_gap_by_PBEsol+U+V_in_eV": 0, "largest_moment_of_an_atom_by_PBEsol+U+V_in_μB": 0, "d_share_of_the_valence-band_top_by_PBEsol+U+V_in_%": null}, "structure": {"cell": {"a": 3.729, "c": 5.271}, "sites": [["Pt", "1a", 0, 0, 0], ["Se", "2d", "1/3", "2/3", 0.2464]], "relaxed_in": "r²SCAN+rVV10", "starting_structure": "a measured one from the Crystallography Open Database"}, "notes_on_the_results": {"notes": ["U: Pt 5.62 eV. V: Pt–Se 0.51 eV at 2.51 Å.", "Raising the d levels of one Pt atom drives electrons out of its shell at 0.285 per eV with the potential held, and at 0.114 once the other electrons have responded. U is roughly the difference of those two rates' reciprocals.", "Occupations of the natural d orbitals, out of 1: Pt, 8.63 electrons, 0.97 × 3, 0.70 × 2 of each spin.", "Band gap: U and V, the same U alone and plain PBEsol all give none.", "Within 0.3 eV of the Fermi level the states are 66% Se p and 28% Pt d. Here d is counted on the 2+ ions' orbitals.", "The run has no spin, as the ground state has no moments, so its U can't open a Mott gap."]}, "run_times": {"this_calculation": ["PBEsol+U+V self-consistent Hubbard parameters by DFPT with ground states and bands (3 atoms, 243 k-points, 36-point q-mesh): 4.8 min on 4 vCPUs (AMD EPYC)."]}}